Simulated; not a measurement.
{"formula": "CsLuMnSe3", "space_group": "Cmcm", "property": "altermagnetism and spin splitting", "method": {"name": "r²SCAN+rVV10", "program": "dft", "known_error": "Its classing of a given order agreed with a second analysis for all 137 antiferromagnets in our tests, so it is as sure as the calculated order and structure."}, "notes": ["In the calculated order, spins are opposed in all of the Mn–Mn pairs at 4.10 Å and in none at 5.56 Å. The real crystal's pattern can be another.", "The remaining notes are on the crystal's structure and ground state.", "Without a U, the gap in r²SCAN+rVV10 of a compound with moments on an open d shell can be several times too narrow.", "r²SCAN+rVV10 can choose the wrong magnetic order, or give one to a crystal that really has none."], "structure": {"cell": {"a": 4.098, "b": 15.82, "c": 10.822}, "sites": [["Cs", "4c", 0, 0.2596, 0.25], ["Lu", "4a", 0, 0, 0], ["Mn", "4c", 0, 0.5409, 0.25], ["Se", "4c", 0, 0.9468, 0.25], ["Se", "8f", 0, 0.3822, 0.551]], "relaxed_in": "r²SCAN+rVV10", "starting_structure": "a calculated one, made by putting other elements into a structure from the Materials Project or the Crystallography Open Database and relaxing it with the learned potential PET-OMat"}, "values": {"is_altermagnet": false, "largest_spin_moment_within_a_sphere_μB": 4.11}, "ground_state": {"method": "r²SCAN+rVV10", "program": "dft", "energy_above_hull_meV_per_atom": 0, "magnetic_order": "antiferromagnetic"}, "notes_on_the_results": {"notes": ["It isn't an altermagnet, since a translation takes one spin's atoms to the other's, which makes the two spins' bands the same at every k-point. None of the orders that were searched is one."]}}